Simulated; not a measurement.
{"formula": "La3GaN", "space_group": "Cmcm", "property": "plasma frequency and Fermi velocity", "method": {"name": "r²SCAN+rVV10", "program": "The DFT code and BoltzTraP2 26.3.1", "known_error": "In our tests on 28 metals, its plasma frequencies missed the measured ones by 13% in the median and were mostly too high, most of all in the magnets Fe and FeSn, at 1.7 and 2.6 times the measured."}, "notes": ["BoltzTraP2 interpolated the bands from 882 irreducible k-points. The sums over the Fermi surface are at 300 K, without spin–orbit coupling, averaged over magnetic domains. The plasma frequency is Drude's, unscreened. All electrons are taken to have one mean free path λ, which isn't calculated. Correlations that make electrons heavier are left out.", "These are the figures of the magnetic order that is given, and can change much with that order."], "structure": {"cell": {"a": 3.787, "b": 13.128, "c": 10.255}, "sites": [["La", "4c", 0, 0.0529, 0.25], ["La", "8f", 0, 0.3744, 0.0474], ["Ga", "4c", 0, 0.7488, 0.25], ["N", "4a", 0, 0, 0]], "relaxed_in": "r²SCAN+rVV10", "starting_structure": "a calculated one from the Alexandria database"}, "values": {"plasma_frequency_eV": 1.92, "rms_fermi_velocity_1e5_m_per_s": 2.45, "resistivity_times_mean_free_path_1e-16_ohm_m2": 35.4, "lowest_plasma_frequency_eV": 1.52, "highest_plasma_frequency_eV": 2.21, "resistivity_times_mean_free_path_along_best_axis_1e-16_ohm_m2": 29.9, "resistivity_times_mean_free_path_along_worst_axis_1e-16_ohm_m2": 51.5}, "ground_state": {"method": "r²SCAN+rVV10", "program": "dft", "energy_above_hull_meV_per_atom": 52, "magnetic_order": "antiferromagnetic"}, "notes_on_the_results": {"notes": ["The plasma frequency is 2.21 eV along a, 1.96 along c and 1.52 along b, with a root mean square of 1.92. On their own k-mesh, these sums have 0.60 states per eV and atom at the Fermi level.", "The resistivity times λ is 29.9 × 10⁻¹⁶ Ω m² along a, 31.3 along c and 51.5 along b, with a harmonic mean of 35.4.", "The remaining notes are on the crystal's structure and ground state.", "The crystal lies 52 meV per atom above another structure of this formula, one built by analogy with a form of La₃ZnN, in space group Imma.", "Each spin is spread over several atoms or lies between them. The spin density's absolute value adds up to 0.85 μB per formula unit, and the moments within atomic spheres, without their signs, to 0.11. The state that counts as parallel spins has a net moment of 0.74 μB per formula unit, though part of that state's own spin density is opposed, so that its absolute value adds up to 1.01. DFT often gives a metal weak moments that the real one lacks, so this one's may not be real."]}, "run_times": {"this_property": ["r²SCAN+rVV10 single point with band energies, 8 runs (20 atoms, 240 k-points, spin-polarised): from 86 s (bands at 50 k-points) to 8.0 min (bands at 320 k-points) on 16 vCPUs (Intel Xeon), summing to 37 min.", "BoltzTraP2, band interpolation and Boltzmann transport, 4 runs (20 atoms): from 6 s (22 bands, 50 irreducible k-points) to 11 s (28 bands, 882 irreducible k-points) on 16 vCPUs, summing to 29 s.", "Together these used 9.9 vCPU-hours."]}}